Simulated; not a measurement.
{"formula": "RbPSe6", "space_group": "Pca2_1", "property": "relaxed structure and ground state", "method": {"name": "revPBE", "program": "dft", "in_general": "The crystal is relaxed with density functional theory in a plane-wave PAW code, using revPBE, a GGA functional, with spin. DFT starts from a learned potential's guess (PET-MAD or PET-OMat) where that lies near the starting structure, and from the starting structure too where the guess goes far. A few collinear magnetic orders are tried wherever a moment survives, and the relaxation keeps the starting symmetry unless such an order lowers it. All this is at 0 K, for perfectly ordered crystals, without zero-point energy, spin–orbit coupling, a Hubbard U or long-range dispersion forces."}, "values": {"volume_Å3_per_atom": 44.61, "density_g_per_cm3": 2.75, "formation_energy_eV_per_atom": -0.33, "band_gap_eV": 1.75, "least_direct_gap_eV": 1.78, "magnetic_order": "none"}, "structure": {"cell": {"a": 12.907, "b": 8.635, "c": 12.809}, "sites": [["Rb", "4a", 0.1085, 0.0861, 0], ["P", "4a", 0.1635, 0.847, 0.3324], ["Se", "4a", 0.0789, 0.7391, 0.1869], ["Se", "4a", 0.0992, 0.2233, 0.7197], ["Se", "4a", 0.1276, 0.0889, 0.3531], ["Se", "4a", 0.1419, 0.9779, 0.6347], ["Se", "4a", 0.1576, 0.6942, 0.4661], ["Se", "4a", 0.1687, 0.8, 0.7752]], "relaxed_in": "revPBE", "starting_structure": "a measured one from the Crystallography Open Database", "before_relaxation": {"space_group": "Pca2_1", "cell": {"a": 11.776, "b": 6.858, "c": 11.46}, "sites": [["Rb", "4a", 0.1322, 0.19, 0], ["P", "4a", 0.166, 0.7753, 0.3067], ["Se", "4a", 0.0851, 0.679, 0.1334], ["Se", "4a", 0.103, 0.256, 0.6888], ["Se", "4a", 0.126, 0.0779, 0.3351], ["Se", "4a", 0.1291, 0.9362, 0.6114], ["Se", "4a", 0.1344, 0.5654, 0.4426], ["Se", "4a", 0.1461, 0.7378, 0.7781]]}}, "measured": ["The calculation began from the structure of COD 4310931 (Chung et al., Inorganic Chemistry, 2004, doi:10.1021/ic035448q)."], "notes_on_the_results": {"notes": ["Relaxed RbPSe₆: space group Pca2_1, 32 atoms in the primitive cell, 44.61 Å³ per atom, 2.75 g/cm³", "Neighbours: Rb has 8 Se at 3.71 to 3.95 Å [2 more Se at 4.53 to 4.56 Å]. P has 4 Se (2 at 2.16, 1 at 2.32 and 1 at 2.35 Å). Se1 and Se6 have 1 P at 2.32 to 2.35 Å, 1 Se at 2.36 to 2.39 Å (P–Se–Se 105°) and 1 Rb at 3.85 to 3.87 Å. Se2 has 2 Se at 2.36 and 2.45 Å (105° apart) and 1 Rb at 3.78 Å. Se3 has 1 P at 2.16 Å and 2 Rb at 3.89 Å. Se4 has 2 Se at 2.39 and 2.45 Å (105° apart) and 2 Rb at 3.71 and 3.77 Å. Se5 has 1 P at 2.16 Å and 1 Rb at 3.95 Å. The shortest Rb–P distance is 4.16 Å.", "The strongest bonds, judged by their lengths, form layers, and the shortest contact between those is Se–Se at 5.11 Å.", "DFT ends in this structure from a learned potential's guess, which lay near the starting structure.", "Formation energy: −0.330 eV per atom, from bcc Rb (space group Im-3m), black P (space group Cmce; measured enthalpies usually start from red P or else from white P, which lies higher) and trigonal Se (space group P3_121).", "Magnetism: no moments survive from a start with parallel spins.", "Band gap (revPBE): 1.75 eV, indirect, from the zone-boundary point k = (0, 0.5, 0) to Γ. The least direct gap is 1.78 eV, at Γ. Here k is in the reciprocal axes of the conventional cell."]}, "run_times": {"this_calculation": ["The learned potential PET-MAD, first guess at the structure, which DFT may not use (32 atoms): 13 s on 4 vCPUs (AMD EPYC).", "revPBE single point (32 atoms, 12 k-points, spin-polarised): 60 s on 4 vCPUs (AMD EPYC).", "revPBE relaxation, 3 runs (32 atoms): from 17 s (12 k-points, 2 steps) to 2.7 min (12 k-points, 20 steps) on 16 vCPUs, summing to 3.8 min.", "revPBE single point with band energies, 2 runs (32 atoms, 12 k-points): 25 s (bands at 16 k-points) and 87 s (bands at 47 k-points) on 16 vCPUs.", "Together these used 95 vCPU-minutes."]}}